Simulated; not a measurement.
{"formula": "Mn2AuI8", "space_group": "C2/m", "property": "electric field gradients and quadrupole couplings", "method": {"name": "r²SCAN+U+rVV10 (U = 1.7 eV on Mn)", "program": "dft", "known_error": "These runs use the DFT code's usual PAW data, as the ground state did."}, "notes": ["The gradients are for atoms at rest. Vzz is the tensor's principal value of largest size. A coupling is the size of eQVzz/h, for the isotope's tabulated quadrupole moment Q (Stone, IAEA, INDC(NDS)-0833, 2021). A site's number counts its element's sites in the structure's order.", "Spin–orbit coupling is left out, which can move the gradients at and beside Au and I. In our tests it moved some heavy elements' by next to nothing, and Bi's in Bi₂Se₃ by over half.", "The gradients are those of the magnetic state, whose order, uneven filling of the orbitals or slight distortion can give a site a gradient or an asymmetry that the structure's symmetry forbids. Where it makes a site's atoms differ, the largest is given. An NQR line leaves out the hyperfine field of that order, which would split it.", "The remaining notes are on the crystal's structure and ground state.", "r²SCAN+U+rVV10 can choose the wrong magnetic order, or give one to a crystal that really has none."], "caution": "The crystal's structure or ground state is in some doubt; see the notes after the results.", "values": {"sites": {"Mn": {"Vzz_1e21_V_per_m2": 4.71, "asymmetry": 0.14, "isotope": "55Mn", "quadrupole_coupling_size_MHz": 37.6, "highest_NQR_line_MHz": 11.2}, "Au": {"Vzz_1e21_V_per_m2": 11.7, "asymmetry": 0.1, "Vzz_axis": "at 88° to its shortest bond (to I)", "isotope": "197Au", "quadrupole_coupling_size_MHz": 154, "highest_NQR_line_MHz": 77.4}, "I1": {"Vzz_1e21_V_per_m2": -35.1, "asymmetry": 0.73, "isotope": "127I", "quadrupole_coupling_size_MHz": 584, "highest_NQR_line_MHz": 162}, "I2": {"Vzz_1e21_V_per_m2": 42.5, "asymmetry": 0.11, "isotope": "127I", "quadrupole_coupling_size_MHz": 706, "highest_NQR_line_MHz": 211}, "I3": {"Vzz_1e21_V_per_m2": 74.3, "asymmetry": 0.56, "isotope": "127I", "quadrupole_coupling_size_MHz": 1236, "highest_NQR_line_MHz": 351}}}, "structure": {"cell": {"a": 12.58, "b": 7.878, "c": 11.341, "beta": 130.8}, "sites": [["Mn", "4i", 0.0837, 0, 0.3938], ["Au", "2a", 0, 0, 0], ["I", "4i", 0.1819, 0, 0.6923], ["I", "4i", 0.3482, 0, 0.4884], ["I", "8j", -0.021, 0.239, 0.1489]], "relaxed_in": "r²SCAN+U+rVV10 (U = 1.7 eV on Mn)", "starting_structure": "a calculated one from the Alexandria database"}, "ground_state": {"method": "r²SCAN+U+rVV10", "program": "dft", "energy_above_hull_meV_per_atom": 115, "magnetic_order": "ferromagnetic", "kind_of_order_is_decided_in_this_method": false}, "notes_on_the_results": {"notes": ["By Löwdin's projections in the DFT code, Au's d orbitals hold 9.53 electrons, and dxy + dx²−y² − (dxz + dyz)/2 − dz² is −0.37, with z along the axis of Vzz. These counts move charge from anions to cations, so they compare only between sites with like neighbours, and to about 0.03 electron. A positive imbalance makes Vzz more positive, but uneven p orbitals, which aren't counted, often outweigh it.", "The gradient at Au is less sure than the known error says. Those of linear gold(I) were 11 to 38% too small, and those of square-planar gold(III) up to 1.9 mm/s off, most of all where the measured one is near zero.", "At Mn, I1, I2 and I3, a coarser mesh of k-points may change the gradient by up to a quarter, or by 0.04 × 10²¹ V/m² where it is small.", "The remaining notes are on the crystal's structure and ground state.", "The crystal's relaxation moved far from the starting structure.", "The magnetic order is undecided, since the lowest states are too close to rank with confidence.", "The electrons with a U may settle in several states, and this is the lowest that a search found in this cell.", "The crystal comes out as a metal with its U, which suits insulators: a U favours moments, and an order of charges or orbitals that would open a gap can be missed."]}, "run_times": {"this_property": ["r²SCAN+U+rVV10 single point with electric field gradients (11 atoms, 486 k-points, spin-polarised): 3.2 min on 16 vCPUs (Intel Xeon).", "r²SCAN+U+rVV10 single point with electric field gradients on a coarser k-mesh as a check (11 atoms, 216 k-points, spin-polarised): 48 s on 16 vCPUs (Intel Xeon).", "r²SCAN+U+rVV10 single point (11 atoms, 216 k-points, spin-polarised): 1.9 min on 16 vCPUs (Intel Xeon).", "Together these used 95 vCPU-minutes."]}}